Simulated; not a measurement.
{"material": "amorphous SiO₂/largely crystalline HfO₂ with an oxide layer of 50% Ba and 50% Nb", "family": "dipole layers between amorphous silica and largely crystalline hafnia", "design": {"dopant": "Ba", "codopant": "Nb", "share": 50}, "added_cations_1e14_per_cm2": {"Ba": 3.63, "Nb": 3.63}, "method": "Learned potentials made this structure. NEP89 quenched the two films, and PET-MAD relaxed them, and then, with every mass set to 25 u, melted the middle of the stack at 5000 K, held it at 3200 K for 4.5 ps, cooled it to 1400 K in 9 ps and then to 100 K, and relaxed it. r²SCAN at 500 eV (PAW, Γ point, dipole correction) then relaxed it for up to 12 steps, towards 0.12 eV/Å. Atoms tagged 0 stayed where the potentials put them, and those tagged 2 moved as one body. The undoped stacks' and crystalline oxides' values were calculated beforehand in the DFT code, with the same PAW files. A threshold shift is the vacuum step of a blank, which is the same stack with a layer of HfO₂, less this stack's.", "check_against_measurements": "This method missed its check: for six elements, differences between mean shifts were 0.32 V off, where 0.25 was allowed and predicting no change gives 0.44. That supports a large change's direction, and not its size. The other quantities are unchecked. No measured shift was compared for Ba. No measured shift was compared for Nb.", "limits": "There is no silicon channel, gate metal or fixed charge, and the layer was put at the interface by hand. The potentials have no explicit long-range electrostatics. PET-MAD's energies favour large dipoles more than r²SCAN's do, so it probably exaggerates differences between layers. The slab's free faces can set its gap. The melt's height is fixed by an assumed volume for each oxide, which the added thickness mostly repeats.", "note": "This is one small glass. Its step scatters from glass to glass by 0.6 to 1.2 V, depending on the layer, so only the mean of many is a prediction. A state's shares are as the DFT code divides it among the atoms, and another division would give other shares.", "zero_of_the_shifts": "The blank only adds HfO₂ to HfO₂, which should shift nothing, yet its vacuum step lies 0.26 ± 0.05 V from that of the stack with no layer, for an unknown cause. So the zero of these shifts is unsure by about that much, and those from the blank were mostly more negative than the measured ones.", "threshold_shift_of_all_cells_V": {"mean": -0.804, "standard_error": 0.074, "cells": 128, "mean_from_the_stack_with_no_layer": -0.539}, "r2SCAN": {"vacuum_step_hafnia_less_silica_eV": 0.054, "slab_gap_eV": 4.075, "highest_filled_state_shares": {"Si": 0.0, "O": 0.95, "Hf": 0.05, "Ba": 0.0, "Nb": 0.0}, "lowest_empty_state_shares": {"Si": 0.14, "O": 0.63, "Hf": 0.03, "Ba": 0.07, "Nb": 0.13}, "threshold_shift_V": -1.907, "largest_force_left_eV_per_angstrom": 0.072, "dopants": {"Ba": {"effective_coordination_number": 4.81, "oxygen_bond_angstrom": 2.668, "share_of_its_oxygens_on_Si": 0.07, "share_of_its_oxygens_on_Hf": 0.47}, "Nb": {"effective_coordination_number": 3.96, "oxygen_bond_angstrom": 1.873, "share_of_its_oxygens_on_Si": 0.06, "share_of_its_oxygens_on_Hf": 0.44}}, "Si_O_Si_bridges": 47, "oxygens_on_one_Si": 2, "O_O_bonds": 0}, "structure_from_the_learned_potentials": {"cell_angstrom": [10.5, 10.5, 30.0], "elements": "Si Si Si O O O O O Si O O O O O O O O O Si O Si O O O Si O O O O O Si O Si O O Si Si O Si Si Si O O O Si O O O Si O O Si O Si Si O O O O O O O O Si O O O Si Si O Si Si Hf O O Hf Hf O Hf O O O O O O Hf O Hf O Hf Hf O O Hf Hf O O O O Hf O O Hf O O O O Hf Hf Hf O Hf O O O O O Hf O O O O O Hf O Hf Hf O Hf O O O Hf O Hf O O O O O Hf O O O O O O Ba O Nb Ba Ba O O O O O O Nb O Nb O Ba O O Nb", "tags": "1010001100100101101101001010101101011000111101100110110100011001010110001221222122211212222212121222111211211122111121211121212211112222212111211111111111111111111111", "positions_angstrom": [[5.228, 8.215, 11.45], [5.356, 6.507, 5.988], [5.501, 1.673, 9.328], [4.18, 5.397, 5.827], [1.628, 4.806, 5.756], [1.114, 8.47, 7.922], [4.624, 2.481, 10.426], [4.907, 4.005, 12.523], [8.049, 5.33, 6.2], [6.78, 2.412, 8.653], [0.109, 1.624, 12.615], [6.089, 2.103, 6.136], [2.906, 4.525, 8.052], [2.977, 2.181, 12.588], [0.042, 10.028, 6.124], [8.794, 3.387, 11.897], [5.179, 6.753, 12.25], [6.75, 5.894, 5.395], [2.988, 5.584, 9.263], [6.289, 9.26, 12.139], [1.043, 8.726, 6.33], [5.567, 7.971, 9.888], [2.514, 9.02, 5.771], [9.442, 9.755, 8.456], [0.474, 0.927, 9.63], [4.476, 9.098, 7.674], [3.753, 8.867, 11.483], [7.927, 3.803, 6.708], [3.303, 8.711, 14.09], [8.487, 1.21, 6.905], [9.149, 4.925, 11.445], [1.818, 10.282, 12.627], [0.017, 8.71, 9.08], [0.1, 5.375, 12.073], [3.513, 2.834, 6.114], [1.673, 1.315, 12.139], [9.236, 1.851, 11.744], [0.571, 7.324, 5.67], [4.574, 1.642, 6.488], [4.758, 7.742, 8.508], [4.483, 2.497, 12.045], [9.556, 1.478, 10.216], [6.187, 0.476, 10.213], [5.511, 1.355, 12.616], [0.358, 5.767, 6.109], [1.656, 1.59, 10.515], [0.695, 9.822, 10.073], [5.62, 6.753, 7.571], [9.351, 6.058, 8.634], [1.674, 5.79, 10.18], [9.055, 4.988, 9.818], [4.083, 9.208, 6.094], [4.201, 5.223, 10.298], [1.482, 6.149, 11.766], [9.804, 0.37, 7.328], [9.737, 7.393, 9.521], [4.896, 7.964, 5.369], [0.142, 5.61, 7.73], [4.504, 1.344, 8.092], [8.047, 0.811, 12.239], [2.813, 5.562, 12.529], [0.369, 1.413, 8.032], [4.37, 0.25, 5.67], [4.312, 5.385, 11.905], [9.456, 5.36, 5.373], [1.487, 7.74, 12.122], [3.315, 7.041, 8.675], [2.618, 8.849, 12.669], [6.52, 0.345, 11.8], [8.207, 6.273, 7.521], [3.06, 4.377, 6.428], [7.349, 2.369, 7.117], [6.279, 7.556, 19.382], [9.838, 5.201, 24.575], [6.341, 8.008, 24.63], [8.061, 10.177, 20.503], [1.091, 9.159, 24.199], [9.84, 10.451, 24.576], [8.089, 3.908, 24.204], [2.827, 2.249, 17.271], [1.09, 7.689, 22.808], [1.088, 5.164, 22.617], [2.838, 5.201, 24.57], [6.358, 3.806, 20.755], [6.356, 1.066, 20.914], [2.84, 1.325, 23.1], [9.819, 3.781, 20.654], [8.092, 9.158, 24.203], [6.337, 2.758, 24.631], [6.339, 1.322, 23.106], [1.089, 3.909, 24.198], [8.087, 2.437, 22.817], [8.029, 6.403, 19.057], [2.84, 6.575, 23.1], [8.076, 4.903, 20.461], [4.598, 10.414, 22.618], [6.319, 6.313, 20.99], [2.841, 8.011, 24.626], [4.595, 5.165, 22.619], [4.59, 3.909, 24.201], [4.605, 3.464, 18.997], [2.845, 3.793, 20.79], [1.056, 10.12, 20.478], [8.09, 7.688, 22.814], [2.83, 9.005, 20.725], [7.998, 3.486, 18.859], [8.089, 5.162, 22.62], [2.85, 7.551, 19.21], [9.909, 7.474, 19.158], [2.858, 2.311, 19.36], [4.592, 7.689, 22.812], [9.837, 1.323, 23.103], [4.577, 8.742, 18.904], [8.142, 0.941, 18.919], [6.521, 5.286, 14.866], [4.685, 6.256, 18.953], [8.089, 10.412, 22.621], [6.265, 2.31, 19.272], [6.339, 5.199, 24.577], [9.781, 1.036, 20.944], [2.842, 6.31, 20.889], [9.89, 6.29, 20.907], [1.088, 10.414, 22.616], [9.859, 2.317, 19.225], [9.843, 8.01, 24.626], [4.534, 10.11, 20.523], [4.593, 9.159, 24.201], [1.087, 2.438, 22.809], [1.1, 4.895, 20.48], [1.08, 1.0, 19.05], [4.486, 0.932, 19.044], [1.14, 3.5, 18.925], [6.341, 6.572, 23.104], [4.59, 2.439, 22.811], [9.839, 6.574, 23.102], [6.34, 10.449, 24.579], [2.841, 10.451, 24.569], [10.021, 2.513, 17.145], [2.838, 2.761, 24.624], [9.99, 7.341, 17.126], [4.602, 4.9, 20.487], [2.822, 1.021, 20.996], [9.84, 2.76, 24.628], [8.449, 0.259, 15.937], [9.298, 5.14, 14.955], [7.719, 8.971, 18.603], [1.333, 1.74, 15.121], [7.85, 3.208, 15.981], [1.469, 4.746, 16.052], [7.224, 10.365, 17.19], [4.838, 7.163, 15.386], [3.519, 10.436, 16.48], [1.091, 6.196, 18.913], [1.125, 8.72, 18.96], [7.974, 7.844, 14.523], [5.89, 9.358, 16.414], [8.067, 5.86, 12.16], [6.297, 1.539, 17.248], [8.01, 6.079, 14.118], [9.703, 9.004, 20.526], [1.042, 6.618, 16.373], [0.906, 7.419, 14.804], [9.914, 9.496, 14.317], [2.66, 7.421, 17.042], [6.34, 9.005, 20.792], [1.254, 2.888, 16.48]]}, "structure_after_r2SCAN": {"cell_angstrom": [10.5, 10.5, 30.0], "elements": "Si Si Si O O O O O Si O O O O O O O O O Si O Si O O O Si O O O O O Si O Si O O Si Si O Si Si Si O O O Si O O O Si O O Si O Si Si O O O O O O O O Si O O O Si Si O Si Si Hf O O Hf Hf O Hf O O O O O O Hf O Hf O Hf Hf O O Hf Hf O O O O Hf O O Hf O O O O Hf Hf Hf O Hf O O O O O Hf O O O O O Hf O Hf Hf O Hf O O O Hf O Hf O O O O O Hf O O O O O O Ba O Nb Ba Ba O O O O O O Nb O Nb O Ba O O Nb", "tags": "1010001100100101101101001010101101011000111101100110110100011001010110001221222122211212222212121222111211211122111121211121212211112222212111211111111111111111111111", "positions_angstrom": [[5.169, 8.201, 11.491], [5.356, 6.507, 5.988], [5.501, 1.67, 9.33], [4.18, 5.397, 5.827], [1.628, 4.806, 5.756], [1.114, 8.47, 7.922], [4.606, 2.469, 10.418], [4.832, 3.984, 12.521], [8.049, 5.33, 6.2], [6.78, 2.412, 8.653], [0.11, 1.713, 12.559], [6.089, 2.103, 6.136], [2.906, 4.525, 8.052], [2.954, 2.133, 12.591], [0.042, 10.028, 6.124], [8.693, 3.344, 11.835], [5.142, 6.726, 12.245], [6.75, 5.894, 5.395], [2.968, 5.585, 9.265], [6.243, 9.258, 12.13], [1.043, 8.726, 6.33], [5.502, 7.992, 9.915], [2.514, 9.02, 5.771], [9.442, 9.755, 8.456], [0.474, 0.922, 9.622], [4.476, 9.098, 7.674], [3.69, 8.829, 11.601], [7.927, 3.803, 6.708], [2.863, 8.553, 14.155], [8.487, 1.21, 6.905], [9.05, 4.897, 11.457], [1.732, 10.273, 12.569], [0.017, 8.71, 9.08], [0.027, 5.306, 12.04], [3.513, 2.834, 6.114], [1.636, 1.305, 12.1], [9.213, 1.836, 11.726], [0.571, 7.324, 5.67], [4.574, 1.642, 6.488], [4.758, 7.742, 8.508], [4.452, 2.474, 12.034], [9.548, 1.442, 10.203], [6.182, 0.473, 10.207], [5.507, 1.357, 12.604], [0.358, 5.767, 6.109], [1.666, 1.592, 10.481], [0.706, 9.82, 10.056], [5.62, 6.753, 7.571], [9.351, 6.058, 8.634], [1.633, 5.747, 10.153], [8.997, 5.01, 9.818], [4.083, 9.208, 6.094], [4.162, 5.212, 10.307], [1.391, 6.108, 11.735], [9.804, 0.37, 7.328], [9.735, 7.395, 9.509], [4.896, 7.964, 5.369], [0.142, 5.61, 7.73], [4.504, 1.344, 8.092], [8.042, 0.774, 12.22], [2.743, 5.57, 12.522], [0.369, 1.413, 8.032], [4.37, 0.25, 5.67], [4.256, 5.378, 11.915], [9.456, 5.36, 5.373], [1.353, 7.71, 12.004], [3.315, 7.041, 8.675], [2.432, 8.797, 12.658], [6.51, 0.329, 11.798], [8.207, 6.273, 7.521], [3.06, 4.377, 6.428], [7.349, 2.369, 7.117], [5.423, 7.221, 19.217], [8.954, 4.842, 24.442], [5.457, 7.649, 24.497], [7.216, 9.813, 20.396], [0.207, 8.8, 24.066], [8.956, 10.092, 24.443], [7.204, 3.549, 24.071], [2.083, 1.992, 17.208], [0.206, 7.33, 22.676], [0.204, 4.805, 22.484], [1.954, 4.842, 24.438], [5.495, 3.457, 20.639], [5.504, 0.707, 20.793], [1.956, 0.966, 22.968], [8.948, 3.433, 20.514], [7.207, 8.799, 24.071], [5.452, 2.399, 24.498], [5.454, 0.963, 22.973], [0.205, 3.55, 24.066], [7.203, 2.078, 22.684], [7.147, 6.031, 18.866], [1.956, 6.216, 22.968], [7.206, 4.574, 20.327], [3.714, 10.055, 22.485], [5.445, 5.978, 20.83], [1.956, 7.652, 24.493], [3.711, 4.806, 22.486], [3.706, 3.55, 24.068], [3.761, 3.131, 18.894], [1.972, 3.46, 20.667], [0.194, 9.778, 20.349], [7.206, 7.329, 22.682], [1.956, 8.648, 20.588], [7.119, 3.148, 18.73], [7.204, 4.802, 22.488], [1.939, 7.199, 19.049], [9.009, 7.175, 19.005], [2.008, 1.983, 19.272], [3.708, 7.33, 22.68], [8.953, 0.964, 22.97], [3.683, 8.399, 18.739], [7.294, 0.593, 18.805], [6.005, 5.345, 14.799], [3.842, 5.908, 18.777], [7.204, 10.053, 22.488], [5.399, 1.956, 19.18], [5.455, 4.84, 24.445], [8.915, 0.687, 20.811], [1.962, 5.961, 20.724], [8.97, 5.948, 20.771], [0.204, 10.055, 22.484], [8.992, 1.967, 19.109], [8.958, 7.651, 24.494], [3.657, 9.738, 20.398], [3.709, 8.8, 24.068], [0.203, 2.079, 22.676], [0.211, 4.562, 20.348], [0.214, 0.669, 18.9], [3.65, 0.604, 18.948], [0.288, 3.153, 18.771], [5.457, 6.213, 22.972], [3.706, 2.08, 22.678], [8.954, 6.214, 22.969], [5.456, 10.09, 24.446], [1.957, 10.092, 24.436], [9.136, 2.22, 17.038], [1.953, 2.402, 24.492], [9.228, 7.183, 16.953], [3.736, 4.575, 20.348], [1.942, 0.658, 20.862], [8.956, 2.401, 24.495], [7.737, -0.053, 15.83], [8.762, 5.132, 15.192], [6.984, 8.607, 18.524], [0.548, 1.199, 15.23], [7.01, 3.158, 16.066], [0.702, 4.287, 15.904], [6.527, 10.036, 17.073], [3.93, 6.716, 15.559], [3.006, 10.279, 16.411], [0.138, 5.849, 18.794], [0.247, 8.392, 18.838], [7.654, 7.811, 14.392], [5.248, 8.918, 16.36], [7.944, 5.772, 12.203], [5.489, 1.17, 17.096], [7.577, 6.061, 14.133], [8.862, 8.651, 20.445], [0.098, 6.186, 16.14], [0.268, 7.032, 14.595], [9.656, 9.45, 14.527], [1.711, 6.929, 16.943], [5.466, 8.654, 20.628], [0.438, 2.507, 16.481]]}, "run_times": ["melt and quench of 2 cells with the learned potential PET-MAD, 64 runs (166 atoms): 2,887 to 5,037 s each on 4 vCPUs (AMD EPYC, Intel Xeon).", "r²SCAN relaxation, 128 runs (166 atoms): 111 to 1,310 s each on 16 vCPUs (AMD EPYC, Intel Xeon).", "HSE06 single point, 4 runs (166 atoms): 377 to 458 s each on 16 vCPUs (AMD EPYC)."]}